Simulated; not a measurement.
{"formula": "Y5Cu2Ga", "space_group": "I4/mcm", "property": "electric field gradients and quadrupole couplings", "method": {"name": "r²SCAN", "program": "dft", "known_error": "These runs use the DFT code's usual PAW data, as the ground state did."}, "notes": ["The gradients are for atoms at rest. Vzz is the tensor's principal value of largest size. A coupling is the size of eQVzz/h, for the isotope's tabulated quadrupole moment Q (Stone, IAEA, INDC(NDS)-0833, 2021). A site's number counts its element's sites in the structure's order.", "The gradients are those of the magnetic state, whose order, uneven filling of the orbitals or slight distortion can give a site a gradient or an asymmetry that the structure's symmetry forbids. Where it makes a site's atoms differ, the largest is given. An NQR line leaves out the hyperfine field of that order, which would split it."], "caution": "Some of these results are doubtful; see the notes after them.", "structure": {"cell": {"a": 7.735, "c": 13.08}, "sites": [["Y", "4c", 0, 0, 0], ["Y", "16l", 0.1614, 0.6614, 0.1444], ["Cu", "8h", 0.3758, 0.8758, 0], ["Ga", "4a", 0, 0, 0.25]], "relaxed_in": "r²SCAN", "starting_structure": "a calculated one from the Alexandria database"}, "values": {"sites": {"Y1": {"Vzz_1e21_V_per_m2": -0.8, "asymmetry": 0.0}, "Y2": {"Vzz_1e21_V_per_m2": 2.97, "asymmetry": 0.4}, "Cu": {"Vzz_1e21_V_per_m2": -3.35, "asymmetry": 0.31, "Vzz_axis": "at right angles to c (towards a neighbouring Cu)", "isotope": "63Cu", "quadrupole_coupling_size_MHz": 17.8, "highest_NQR_line_MHz": 9.06}, "Ga": {"Vzz_1e21_V_per_m2": -1.76, "asymmetry": 0.0, "isotope": "69Ga", "quadrupole_coupling_size_MHz": 7.27, "highest_NQR_line_MHz": 3.63}}}, "ground_state": {"method": "r²SCAN", "program": "dft", "energy_above_hull_meV_per_atom": 40, "magnetic_order": "ferromagnetic", "kind_of_order_is_decided_in_this_method": false}, "notes_on_the_results": {"notes": ["By Löwdin's projections in the DFT code, Cu's d orbitals hold 9.67 electrons, and dxy + dx²−y² − (dxz + dyz)/2 − dz² is 0.00, with z along the axis of Vzz. These counts move charge from anions to cations, so they compare only between sites with like neighbours, and to about 0.03 electron. A positive imbalance makes Vzz more positive, but uneven p orbitals, which aren't counted, often outweigh it.", "At Y1, Y2 and Ga, a coarser mesh of k-points may change the gradient by up to a quarter, or by 0.04 × 10²¹ V/m² where it is small.", "The remaining notes are on the crystal's structure and ground state.", "The magnetic order is undecided, since the lowest states are too close to rank with confidence. DFT often gives a metal weak moments that the real one lacks, so this one's may not be real."]}, "run_times": {"this_property": ["r²SCAN single point with electric field gradients (16 atoms, 600 k-points, spin-polarised): 89 s on 16 vCPUs (Intel Xeon).", "r²SCAN single point with electric field gradients on a coarser k-mesh as a check (16 atoms, 245 k-points, spin-polarised): 7.8 min on 4 vCPUs (Intel Xeon).", "r²SCAN single point (16 atoms, 245 k-points, spin-polarised): 37 s on 16 vCPUs (AMD EPYC).", "Together these used 65 vCPU-minutes."]}}